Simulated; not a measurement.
{"material": "amorphous SiO₂/largely crystalline HfO₂ with an oxide layer of 75% Nb and 25% Ga", "family": "dipole layers between amorphous silica and largely crystalline hafnia", "design": {"dopant": "Ga", "codopant": "Nb", "share": 75}, "added_cations_1e14_per_cm2": {"Ga": 1.81, "Nb": 5.44}, "method": "Learned potentials made this structure. NEP89 quenched the two films, and PET-MAD relaxed them, and then, with every mass set to 25 u, melted the middle of the stack at 5000 K, held it at 3200 K for 4.5 ps, cooled it to 1400 K in 9 ps and then to 100 K, and relaxed it. r²SCAN at 500 eV (PAW, Γ point, dipole correction) then relaxed it for up to 12 steps, towards 0.12 eV/Å. Atoms tagged 0 stayed where the potentials put them, and those tagged 2 moved as one body. The undoped stacks' and crystalline oxides' values were calculated beforehand in the DFT code, with the same PAW files. A threshold shift is the vacuum step of a blank, which is the same stack with a layer of HfO₂, less this stack's.", "check_against_measurements": "This method missed its check: for six elements, differences between mean shifts were 0.32 V off, where 0.25 was allowed and predicting no change gives 0.44. That supports a large change's direction, and not its size. The other quantities are unchecked. No measured shift was compared for Ga. No measured shift was compared for Nb.", "limits": "There is no silicon channel, gate metal or fixed charge, and the layer was put at the interface by hand. The potentials have no explicit long-range electrostatics. PET-MAD's energies favour large dipoles more than r²SCAN's do, so it probably exaggerates differences between layers. The slab's free faces can set its gap. The melt's height is fixed by an assumed volume for each oxide, which the added thickness mostly repeats.", "note": "This is one small glass. Its step scatters from glass to glass by 0.6 to 1.2 V, depending on the layer, so only the mean of many is a prediction. A state's shares are as the DFT code divides it among the atoms, and another division would give other shares.", "zero_of_the_shifts": "The blank only adds HfO₂ to HfO₂, which should shift nothing, yet its vacuum step lies 0.26 ± 0.05 V from that of the stack with no layer, for an unknown cause. So the zero of these shifts is unsure by about that much, and those from the blank were mostly more negative than the measured ones. This layer's mean shift is negative from the blank and positive from the stack with no layer, so the calculation doesn't show which way it moves a threshold.", "threshold_shift_of_all_cells_V": {"mean": -0.053, "standard_error": 0.064, "cells": 125, "mean_from_the_stack_with_no_layer": 0.201}, "r2SCAN": {"vacuum_step_hafnia_less_silica_eV": -1.692, "slab_gap_eV": 3.065, "highest_filled_state_shares": {"Si": 0.0, "O": 0.95, "Hf": 0.05, "Nb": 0.0, "Ga": 0.01}, "lowest_empty_state_shares": {"Si": 0.01, "O": 0.34, "Hf": 0.02, "Nb": 0.63, "Ga": 0.0}, "threshold_shift_V": -0.16, "largest_force_left_eV_per_angstrom": 0.849, "dopants": {"Ga": {"effective_coordination_number": 4.4, "oxygen_bond_angstrom": 1.882, "share_of_its_oxygens_on_Si": 0.22, "share_of_its_oxygens_on_Hf": 0.44}, "Nb": {"effective_coordination_number": 4.52, "oxygen_bond_angstrom": 1.909, "share_of_its_oxygens_on_Si": 0.26, "share_of_its_oxygens_on_Hf": 0.48}}, "Si_O_Si_bridges": 44, "oxygens_on_one_Si": 8, "O_O_bonds": 0}, "structure_from_the_learned_potentials": {"cell_angstrom": [10.5, 10.5, 29.0], "elements": "Si Si Si O O O O O Si O O O O O O O O O Si O Si O O O Si O O O O O Si O Si O O Si Si O Si Si Si O O O Si O O O Si O O Si O Si Si O O O O O O O O Si O O O Si Si O Si Si Hf O O Hf Hf O Hf O O O O O O Hf O Hf O Hf Hf O O Hf Hf O O O O Hf O O Hf O O O O Hf Hf Hf O Hf O O O O O Hf O O O O O Hf O Hf Hf O Hf O O O Hf O Hf O O O O O Hf O O O O O O O O O Nb Nb O O O O O O Nb Ga Nb O O Nb O Ga O O O Nb", "tags": "10100011001001011011010010101011010110001111011001101101000110010101100012212221222112122222121212221112112111221111212111212122111122222121112111111111111111111111111111", "positions_angstrom": [[5.325, 6.564, 10.629], [5.356, 6.507, 5.641], [5.513, 1.592, 8.988], [4.18, 5.397, 5.48], [1.628, 4.806, 5.408], [1.114, 8.47, 7.575], [4.83, 2.31, 10.33], [2.955, 2.076, 12.182], [8.049, 5.33, 5.852], [6.78, 2.412, 8.305], [9.078, 1.128, 12.756], [6.089, 2.103, 5.789], [2.906, 4.525, 7.704], [1.646, 0.943, 10.031], [0.042, 10.028, 5.776], [8.879, 3.353, 11.405], [6.702, 6.28, 11.388], [6.75, 5.894, 5.047], [3.209, 5.548, 8.94], [5.15, 2.441, 13.301], [1.043, 8.726, 5.982], [5.496, 7.819, 9.581], [2.514, 9.02, 5.423], [9.442, 9.755, 8.109], [0.406, 1.737, 9.315], [4.476, 9.098, 7.327], [4.337, 7.138, 11.791], [7.927, 3.803, 6.361], [2.92, 9.338, 11.208], [8.487, 1.21, 6.558], [9.831, 4.26, 10.481], [9.564, 1.188, 10.086], [0.017, 8.71, 8.732], [10.466, 5.409, 11.429], [3.513, 2.834, 5.767], [1.533, 10.114, 10.967], [8.68, 1.762, 11.327], [0.571, 7.324, 5.322], [4.574, 1.642, 6.14], [4.758, 7.742, 8.161], [4.542, 1.81, 11.887], [6.488, 0.163, 15.107], [5.921, 0.079, 9.44], [5.047, 0.258, 11.941], [0.358, 5.767, 5.761], [0.458, 3.309, 9.726], [0.573, 9.12, 10.166], [5.62, 6.753, 7.223], [9.351, 6.058, 8.287], [2.043, 5.643, 10.038], [8.933, 4.911, 9.32], [4.083, 9.208, 5.746], [4.613, 5.338, 9.799], [1.533, 5.784, 11.565], [9.804, 0.37, 6.98], [9.681, 7.385, 9.097], [4.896, 7.964, 5.022], [0.142, 5.61, 7.382], [4.504, 1.344, 7.745], [7.156, 1.38, 11.155], [2.223, 4.62, 12.441], [0.369, 1.413, 7.685], [4.37, 0.25, 5.322], [2.196, 3.178, 13.112], [9.456, 5.36, 5.026], [1.839, 7.209, 12.286], [3.315, 7.041, 8.327], [3.192, 8.149, 12.288], [6.36, 10.458, 10.998], [8.207, 6.273, 7.173], [3.06, 4.377, 6.081], [7.349, 2.369, 6.769], [1.948, 4.448, 17.178], [9.924, 5.137, 23.922], [6.427, 7.944, 23.978], [8.336, 10.25, 19.742], [1.177, 9.095, 23.547], [9.926, 10.387, 23.923], [8.174, 3.844, 23.551], [1.497, 7.63, 18.845], [1.176, 7.625, 22.156], [1.174, 5.101, 21.964], [2.924, 5.137, 23.918], [0.218, 5.217, 18.085], [3.421, 5.54, 17.887], [2.926, 1.261, 22.448], [6.796, 8.899, 19.666], [8.177, 9.094, 23.551], [6.422, 2.694, 23.978], [6.424, 1.258, 22.453], [1.175, 3.845, 23.546], [8.173, 2.374, 22.165], [4.891, 3.417, 19.541], [2.926, 6.511, 22.448], [8.442, 5.011, 19.808], [4.684, 10.35, 21.965], [8.428, 6.475, 18.276], [2.926, 7.947, 23.973], [4.681, 5.101, 21.966], [4.676, 3.845, 23.548], [1.019, 2.343, 17.506], [2.117, 3.929, 19.24], [1.165, 5.571, 19.947], [8.176, 7.624, 22.162], [9.892, 6.446, 20.38], [2.882, 3.359, 14.57], [8.174, 5.098, 21.968], [10.326, 7.238, 17.711], [7.029, 4.266, 16.656], [4.767, 9.564, 19.914], [4.678, 7.625, 22.16], [9.923, 1.259, 22.451], [3.004, 6.19, 20.436], [10.061, 3.819, 20.207], [9.464, 8.095, 16.132], [6.517, 6.092, 20.24], [8.175, 10.349, 21.968], [5.905, 1.995, 18.752], [6.425, 5.135, 23.925], [6.017, 2.3, 16.696], [0.699, 2.606, 13.424], [8.27, 2.803, 15.73], [1.174, 10.35, 21.964], [1.292, 9.712, 19.853], [9.928, 7.946, 23.974], [6.581, 7.397, 18.266], [4.679, 9.095, 23.549], [1.173, 2.374, 22.157], [0.835, 2.388, 19.527], [7.24, 9.227, 11.41], [6.607, 0.993, 20.334], [5.905, 5.569, 17.779], [6.427, 6.508, 22.452], [4.676, 2.376, 22.159], [9.925, 6.51, 22.45], [6.426, 10.385, 23.927], [2.927, 10.388, 23.917], [7.557, 3.612, 18.578], [2.923, 2.697, 23.972], [3.391, 2.786, 16.858], [4.665, 5.33, 19.603], [3.912, 8.434, 16.331], [9.926, 2.696, 23.976], [9.81, 9.013, 19.083], [4.035, 0.611, 15.567], [1.833, 10.215, 17.931], [6.634, 8.334, 16.487], [5.463, 4.298, 15.322], [1.548, 6.51, 16.513], [1.425, 0.716, 15.276], [7.829, 1.046, 16.058], [7.979, 7.52, 15.162], [8.65, 7.555, 13.441], [2.98, 9.037, 20.456], [10.0, 0.919, 20.244], [3.68, 8.844, 13.684], [0.926, 10.336, 12.49], [4.605, 7.773, 18.798], [2.448, 1.021, 16.775], [2.992, 7.35, 17.577], [4.947, 9.248, 15.082], [2.261, 1.15, 20.174], [6.227, 8.116, 14.051], [4.642, 2.693, 15.152], [7.826, 0.675, 17.953], [7.177, 7.726, 12.375], [4.596, 0.46, 18.545], [7.893, 5.744, 15.576], [9.345, 0.282, 15.22], [0.098, 0.85, 13.829]]}, "structure_after_r2SCAN": {"cell_angstrom": [10.5, 10.5, 29.0], "elements": "Si Si Si O O O O O Si O O O O O O O O O Si O Si O O O Si O O O O O Si O Si O O Si Si O Si Si Si O O O Si O O O Si O O Si O Si Si O O O O O O O O Si O O O Si Si O Si Si Hf O O Hf Hf O Hf O O O O O O Hf O Hf O Hf Hf O O Hf Hf O O O O Hf O O Hf O O O O Hf Hf Hf O Hf O O O O O Hf O O O O O Hf O Hf Hf O Hf O O O Hf O Hf O O O O O Hf O O O O O O O O O Nb Nb O O O O O O Nb Ga Nb O O Nb O Ga O O O Nb", "tags": "10100011001001011011010010101011010110001111011001101101000110010101100012212221222112122222121212221112112111221111212111212122111122222121112111111111111111111111111111", "positions_angstrom": [[5.456, 6.452, 10.517], [5.356, 6.507, 5.641], [5.586, 1.494, 8.939], [4.18, 5.397, 5.48], [1.628, 4.806, 5.408], [1.114, 8.47, 7.575], [4.977, 2.169, 10.304], [3.277, 1.996, 12.273], [8.049, 5.33, 5.852], [6.78, 2.412, 8.305], [9.386, 1.112, 12.743], [6.089, 2.103, 5.789], [2.906, 4.525, 7.704], [1.85, 0.888, 9.892], [0.042, 10.028, 5.776], [8.923, 3.253, 11.333], [6.858, 6.125, 11.201], [6.75, 5.894, 5.047], [3.271, 5.523, 8.923], [5.636, 2.233, 13.098], [1.043, 8.726, 5.982], [5.546, 7.785, 9.555], [2.514, 9.02, 5.423], [9.442, 9.755, 8.109], [0.545, 1.695, 9.292], [4.476, 9.098, 7.327], [4.406, 6.91, 11.665], [7.927, 3.803, 6.361], [3.032, 9.153, 11.05], [8.487, 1.21, 6.558], [9.927, 4.179, 10.481], [9.762, 1.1, 10.104], [0.017, 8.71, 8.732], [10.632, 5.195, 11.53], [3.513, 2.834, 5.767], [1.715, 10.065, 10.842], [8.855, 1.652, 11.325], [0.571, 7.324, 5.322], [4.574, 1.642, 6.14], [4.758, 7.742, 8.161], [4.796, 1.626, 11.832], [7.086, -0.47, 14.82], [6.093, -0.004, 9.338], [5.215, 0.041, 11.838], [0.358, 5.767, 5.761], [0.564, 3.256, 9.721], [0.616, 9.126, 10.147], [5.62, 6.753, 7.223], [9.351, 6.058, 8.287], [2.187, 5.51, 10.095], [9.045, 4.905, 9.354], [4.083, 9.208, 5.746], [4.738, 5.268, 9.63], [1.693, 5.602, 11.627], [9.804, 0.37, 6.98], [9.678, 7.387, 9.102], [4.896, 7.964, 5.022], [0.142, 5.61, 7.382], [4.504, 1.344, 7.745], [7.369, 1.144, 11.167], [2.481, 4.529, 12.552], [0.369, 1.413, 7.685], [4.37, 0.25, 5.322], [2.619, 3.108, 13.262], [9.456, 5.36, 5.026], [1.919, 7.074, 12.27], [3.315, 7.041, 8.327], [3.291, 7.964, 12.146], [6.544, 10.266, 10.888], [8.207, 6.273, 7.173], [3.06, 4.377, 6.081], [7.349, 2.369, 6.769], [3.064, 3.943, 16.747], [11.166, 4.416, 23.589], [7.669, 7.223, 23.644], [9.538, 9.589, 19.4], [2.419, 8.374, 23.213], [11.168, 9.666, 23.59], [9.416, 3.124, 23.218], [2.685, 7.026, 18.522], [2.418, 6.904, 21.823], [2.416, 4.38, 21.631], [4.166, 4.417, 23.584], [1.434, 4.632, 17.782], [4.596, 4.927, 17.556], [4.168, 0.541, 22.114], [8.04, 8.194, 19.391], [9.419, 8.373, 23.217], [7.664, 1.974, 23.645], [7.666, 0.537, 22.12], [2.417, 3.124, 23.212], [9.415, 1.653, 21.831], [6.103, 2.74, 19.24], [4.168, 5.79, 22.114], [9.671, 4.31, 19.465], [5.926, 9.63, 21.632], [9.664, 5.757, 17.917], [4.168, 7.227, 23.64], [5.923, 4.381, 21.633], [5.918, 3.124, 23.215], [2.015, 1.913, 17.229], [3.349, 3.291, 19.003], [2.419, 4.947, 19.611], [9.418, 6.903, 21.828], [11.104, 5.752, 20.051], [3.553, 3.236, 14.627], [9.416, 4.377, 21.634], [11.513, 6.629, 17.36], [8.209, 3.602, 16.272], [6.02, 8.88, 19.594], [5.92, 6.905, 21.826], [11.165, 0.538, 22.117], [4.258, 5.569, 20.104], [11.242, 3.112, 19.878], [10.848, 7.195, 15.55], [7.744, 5.397, 19.892], [9.417, 9.628, 21.635], [7.111, 1.325, 18.448], [7.667, 4.414, 23.592], [7.058, 1.694, 16.366], [1.172, 2.557, 13.728], [9.37, 1.884, 15.34], [2.416, 9.63, 21.63], [2.507, 9.078, 19.522], [11.17, 7.226, 23.64], [7.843, 6.708, 17.983], [5.921, 8.374, 23.215], [2.415, 1.653, 21.823], [2.106, 1.767, 19.276], [7.375, 9.01, 11.317], [7.851, 0.337, 20.025], [7.131, 4.888, 17.447], [7.669, 5.788, 22.118], [5.918, 1.655, 21.825], [11.167, 5.789, 22.116], [7.668, 9.664, 23.593], [4.169, 9.667, 23.583], [8.781, 2.933, 18.172], [4.165, 1.976, 23.638], [4.414, 2.219, 16.651], [5.863, 4.639, 19.242], [4.837, 8.057, 16.116], [11.168, 1.976, 23.642], [10.954, 8.338, 18.652], [4.691, 0.291, 15.112], [2.836, 9.74, 17.602], [8.157, 7.699, 16.265], [6.529, 3.753, 15.112], [2.742, 5.952, 16.187], [1.917, 0.304, 15.035], [8.53, 0.225, 15.752], [9.177, 6.91, 14.888], [9.111, 7.343, 13.085], [4.207, 8.395, 20.058], [11.247, 0.198, 19.909], [3.826, 8.604, 13.533], [1.24, 10.475, 12.363], [5.856, 7.125, 18.395], [3.136, 0.56, 16.351], [4.187, 6.752, 17.305], [5.403, 8.854, 14.603], [3.525, 0.479, 19.88], [6.52, 7.604, 13.837], [5.48, 2.291, 14.997], [8.838, -0.038, 17.631], [7.506, 7.471, 12.233], [5.898, -0.237, 18.255], [9.012, 5.078, 15.136], [9.928, -0.625, 14.816], [0.392, 0.788, 13.808]]}, "run_times": ["melt and quench of 2 cells with the learned potential PET-MAD, 64 runs (170 atoms): 2,083 to 6,668 s each on 4 vCPUs (AMD EPYC, Intel Xeon).", "r²SCAN relaxation, 128 runs (170 atoms): 102 to 1,479 s each on 16 vCPUs (AMD EPYC, Intel Xeon).", "HSE06 single point, 4 runs (170 atoms): 487 to 857 s each on 16 vCPUs (AMD EPYC, Intel Xeon)."]}